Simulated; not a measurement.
{"material": "amorphous Dy₂O₃ on 4H-SiC", "family": "amorphous insulators on GaN and silicon carbide", "design": {"channel": "4H-SiC", "host": "Dy", "guest": null, "share": 0.3, "nitrogen": 0}, "what": "one periodic stack of amorphous Dy₂O₃ and 4H-SiC(0001), with two interfaces", "formula": "Dy36C120H24O66Si120", "method": "Quenched from the melt with the learned potential PET-MAD, and partly relaxed in r²SCAN (our DFT code) with the channel's inner planes held. The barriers use this stack's line-up, HSE06 edges for the channel, and dielectric-dependent PBE0 edges for the vibrating glass. The channel is two mirrored halves, whose backs are capped with hydrogen and face each other across a gap.", "check_against_measurements": {"summary": "Barriers for holes were compared with 18 photoemission values from three groups, mostly of simple oxides on GaN. A change of insulator within one group's values was 0.63 eV off, against 1.03 eV for predicting no change, but among the metal oxides alone it was hardly better than predicting no change. Barriers for electrons failed the same check (1.6 eV off, no better than no change), and oxynitrides, the interface's own dipole and the other properties are unchecked.", "properties": {"barrier for holes": {"bar": "missed, with an error in a change of 0.63 eV, where 0.5 was allowed and predicting no change gives 1.03", "least_change_taken_as_resolved": "0.65 eV"}}, "failed": {"barrier for electrons": "an error in a change of 1.63 eV, against a bar of 0.50 and 1.60 for predicting no change"}}, "known_limit": "Against 12 measured cases on GaN and SiC, ten of this method's conduction edges were within about 0.8 eV, as often high as low. MgO's was about 3 eV too low, and that of an oxide of Al and Ti 1.5 eV too high. So a change in the barrier for electrons between insulators was no better than predicting none. Where our DFT code holds a lanthanide's 4f shell in the core, it uses pslibrary's PAW files with an added f projector. That projector was set by agreement with VASP, so a repeat in VASP isn't wholly independent.", "caveats": ["The learned potential treated Dy as Y. DFT has Dy with its 4f shell in the core, so the edges leave out any 4f levels.", "By our own rule, a cell is partly crystallised if its cations' strongest Bragg peak is over half a perfect crystal's. Glassy ones have 0.15 to 0.4 of it, and some lie between.", "The hybrid's gaps of these glasses can miss those of real films by about 2 eV either way. Silica's is 9.9 eV against a measured 8.9 (Afanas'ev and Stesmans, 2000), and MgO's barriers on GaN are 2.3 eV for holes and 0.1 for electrons, against a measured 1.2 and 2.8 (Supardan and colleagues, 2019)."], "caution": "Some of these results are doubtful; see the notes after them.", "quench_ps": 13.8, "partly_crystallised": false, "strongest_bragg_peak_of_the_cations": 0.31, "barriers_ev": {"electrons": -0.245, "holes": 2.517}, "r2scan_gap_at_one_k_point_ev": 1.847, "largest_force_left_ev_angstrom": 0.07, "structure_from_learned_potential": {"lattice_angstrom": [[9.228, 5.328, 0.0], [-9.228, 5.328, 0.0], [0.0, 0.0, 45.433]], "sites_fractional": [["Si", 0.0014, 0.502, 0.604], ["Si", 0.1691, 0.8368, 0.6025], ["Si", 0.002, 0.0004, 0.6038], ["Si", 0.1703, 0.3372, 0.6032], ["Si", 0.3364, 0.6714, 0.604], ["Si", 0.3345, 0.1695, 0.6024], ["Si", 0.5054, 0.5053, 0.6021], ["Si", 0.6684, 0.8387, 0.6032], ["Si", 0.4994, 0.003, 0.6037], ["Si", 0.668, 0.3358, 0.6057], ["Si", 0.8349, 0.67, 0.6025], ["Si", 0.8347, 0.1693, 0.6041], ["C", 0.1678, 0.6682, 0.5898], ["C", 0.3347, 0.003, 0.5889], ["C", 0.1675, 0.169, 0.5895], ["C", 0.3361, 0.5038, 0.5896], ["C", 0.5014, 0.8373, 0.5896], ["C", 0.503, 0.3359, 0.5896], ["C", 0.6696, 0.6724, 0.5888], ["C", 0.8359, 0.0036, 0.5899], ["C", 0.6678, 0.1694, 0.5905], ["C", 0.8341, 0.501, 0.5901], ["C", 0.0021, 0.8354, 0.589], ["C", 0.0019, 0.3356, 0.5902], ["Si", 0.1666, 0.6666, 0.548], ["Si", 0.3336, 0.0004, 0.5476], ["Si", 0.1665, 0.167, 0.5479], ["Si", 0.3336, 0.5006, 0.5479], ["Si", 0.5001, 0.834, 0.548], ["Si", 0.5009, 0.3336, 0.548], ["Si", 0.6672, 0.6679, 0.5476], ["Si", 0.8337, 0.0007, 0.5481], ["Si", 0.6668, 0.1673, 0.5484], ["Si", 0.8332, 0.4997, 0.5482], ["Si", 0.0003, 0.8337, 0.5477], ["Si", 0.0001, 0.3336, 0.5482], ["C", 0.1667, 0.5, 0.534], ["C", 0.3333, 0.8333, 0.534], ["C", 0.1667, 1.0, 0.534], ["C", 0.3333, 0.3333, 0.534], ["C", 0.5, 0.6667, 0.534], ["C", 0.5, 0.1667, 0.534], ["C", 0.6667, 0.5, 0.534], ["C", 0.8333, 0.8333, 0.534], ["C", 0.6667, 1.0, 0.534], ["C", 0.8333, 0.3333, 0.534], ["C", 0.0, 0.6667, 0.534], ["C", 0.0, 0.1667, 0.534], ["Si", 0.1667, 0.5, 0.4923], ["Si", 0.3333, 0.8333, 0.4923], ["Si", 0.1667, 1.0, 0.4923], ["Si", 0.3333, 0.3333, 0.4923], ["Si", 0.5, 0.6667, 0.4923], ["Si", 0.5, 0.1667, 0.4923], ["Si", 0.6667, 0.5, 0.4923], ["Si", 0.8333, 0.8333, 0.4923], ["Si", 0.6667, 1.0, 0.4923], ["Si", 0.8333, 0.3333, 0.4923], ["Si", 0.0, 0.6667, 0.4923], ["Si", 0.0, 0.1667, 0.4923], ["C", 0.1667, 0.6667, 0.4785], ["C", 0.3333, 0.0, 0.4785], ["C", 0.1667, 0.1667, 0.4785], ["C", 0.3333, 0.5, 0.4785], ["C", 0.5, 0.8333, 0.4785], ["C", 0.5, 0.3333, 0.4785], ["C", 0.6667, 0.6667, 0.4785], ["C", 0.8333, 0.0, 0.4785], ["C", 0.6667, 0.1667, 0.4785], ["C", 0.8333, 0.5, 0.4785], ["C", 0.0, 0.8333, 0.4785], ["C", 0.0, 0.3333, 0.4785], ["Si", 0.1667, 0.6667, 0.4369], ["Si", 0.3333, 0.0, 0.4369], ["Si", 0.1667, 0.1667, 0.4369], ["Si", 0.3333, 0.5, 0.4369], ["Si", 0.5, 0.8333, 0.4369], ["Si", 0.5, 0.3333, 0.4369], ["Si", 0.6667, 0.6667, 0.4369], ["Si", 0.8333, 0.0, 0.4369], ["Si", 0.6667, 0.1667, 0.4369], ["Si", 0.8333, 0.5, 0.4369], ["Si", 0.0, 0.8333, 0.4369], ["Si", 0.0, 0.3333, 0.4369], ["C", 1.0, 0.5, 0.4232], ["C", 0.1667, 0.8333, 0.4232], ["C", 0.0, 0.0, 0.4232], ["C", 0.1667, 0.3333, 0.4232], ["C", 0.3333, 0.6667, 0.4232], ["C", 0.3333, 0.1667, 0.4232], ["C", 0.5, 0.5, 0.4232], ["C", 0.6667, 0.8333, 0.4232], ["C", 0.5, 1.0, 0.4232], ["C", 0.6667, 0.3333, 0.4232], ["C", 0.8333, 0.6667, 0.4232], ["C", 0.8333, 0.1667, 0.4232], ["Si", 1.0, 0.5, 0.3815], ["Si", 0.1667, 0.8333, 0.3815], ["Si", 0.0, 0.0, 0.3815], ["Si", 0.1667, 0.3333, 0.3815], ["Si", 0.3333, 0.6667, 0.3815], ["Si", 0.3333, 0.1667, 0.3815], ["Si", 0.5, 0.5, 0.3815], ["Si", 0.6667, 0.8333, 0.3815], ["Si", 0.5, 1.0, 0.3815], ["Si", 0.6667, 0.3333, 0.3815], ["Si", 0.8333, 0.6667, 0.3815], ["Si", 0.8333, 0.1667, 0.3815], ["C", 0.1667, 0.6667, 0.3676], ["C", 0.3333, 0.0, 0.3676], ["C", 0.1667, 0.1667, 0.3676], ["C", 0.3333, 0.5, 0.3676], ["C", 0.5, 0.8333, 0.3676], ["C", 0.5, 0.3333, 0.3676], ["C", 0.6667, 0.6667, 0.3676], ["C", 0.8333, 0.0, 0.3676], ["C", 0.6667, 0.1667, 0.3676], ["C", 0.8333, 0.5, 0.3676], ["C", 0.0, 0.8333, 0.3676], ["C", 0.0, 0.3333, 0.3676], ["H", 0.1667, 0.6667, 0.3441], ["H", 0.3333, 0.0, 0.3441], ["H", 0.1667, 0.1667, 0.3441], ["H", 0.3333, 0.5, 0.3441], ["H", 0.5, 0.8333, 0.3441], ["H", 0.5, 0.3333, 0.3441], ["H", 0.6667, 0.6667, 0.3441], ["H", 0.8333, 0.0, 0.3441], ["H", 0.6667, 0.1667, 0.3441], ["H", 0.8333, 0.5, 0.3441], ["H", 0.0, 0.8333, 0.3441], ["H", 0.0, 0.3333, 0.3441], ["Si", 1.0, 0.4986, 0.0019], ["Si", 0.1667, 0.832, 0.0007], ["Si", 0.0046, 0.0006, 0.0012], ["Si", 0.1632, 0.3305, 0.9995], ["Si", 0.3301, 0.6627, 0.9987], ["Si", 0.3358, 0.1706, 0.9988], ["Si", 0.4989, 0.4986, 0.0005], ["Si", 0.6644, 0.8315, 0.9985], ["Si", 0.5018, 0.0038, 0.997], ["Si", 0.6686, 0.3374, 0.9995], ["Si", 0.8401, 0.6695, 0.9991], ["Si", 0.8323, 0.1627, 0.0007], ["C", 0.1677, 0.6662, 0.0142], ["C", 0.3353, 0.0018, 0.0124], ["C", 0.1691, 0.1686, 0.0139], ["C", 0.3311, 0.4982, 0.0134], ["C", 0.4983, 0.8337, 0.0118], ["C", 0.5012, 0.3338, 0.0139], ["C", 0.6688, 0.6672, 0.0126], ["C", 0.8328, 0.9962, 0.0136], ["C", 0.6664, 0.1674, 0.0128], ["C", 0.8344, 0.5018, 0.0141], ["C", 0.0021, 0.8337, 0.0146], ["C", 0.9985, 0.3305, 0.0144], ["Si", 0.1673, 0.6668, 0.0556], ["Si", 0.3342, 0.0006, 0.0547], ["Si", 0.1675, 0.1674, 0.0554], ["Si", 0.3327, 0.4997, 0.0552], ["Si", 0.4996, 0.8337, 0.0545], ["Si", 0.5, 0.3332, 0.0553], ["Si", 0.6674, 0.6671, 0.0549], ["Si", 0.8329, 0.9989, 0.0553], ["Si", 0.666, 0.1665, 0.0549], ["Si", 0.8331, 0.5004, 0.0555], ["Si", 0.0001, 0.8331, 0.0557], ["Si", 0.9998, 0.3326, 0.0557], ["C", 0.1667, 0.5, 0.0692], ["C", 0.3333, 0.8333, 0.0692], ["C", 0.1667, 1.0, 0.0692], ["C", 0.3333, 0.3333, 0.0692], ["C", 0.5, 0.6667, 0.0692], ["C", 0.5, 0.1667, 0.0692], ["C", 0.6667, 0.5, 0.0692], ["C", 0.8333, 0.8333, 0.0692], ["C", 0.6667, 1.0, 0.0692], ["C", 0.8333, 0.3333, 0.0692], ["C", 0.0, 0.6667, 0.0692], ["C", 0.0, 0.1667, 0.0692], ["Si", 0.1667, 0.5, 0.1108], ["Si", 0.3333, 0.8333, 0.1108], ["Si", 0.1667, 1.0, 0.1108], ["Si", 0.3333, 0.3333, 0.1108], ["Si", 0.5, 0.6667, 0.1108], ["Si", 0.5, 0.1667, 0.1108], ["Si", 0.6667, 0.5, 0.1108], ["Si", 0.8333, 0.8333, 0.1108], ["Si", 0.6667, 1.0, 0.1108], ["Si", 0.8333, 0.3333, 0.1108], ["Si", 0.0, 0.6667, 0.1108], ["Si", 0.0, 0.1667, 0.1108], ["C", 0.1667, 0.6667, 0.1247], ["C", 0.3333, 0.0, 0.1247], ["C", 0.1667, 0.1667, 0.1247], ["C", 0.3333, 0.5, 0.1247], ["C", 0.5, 0.8333, 0.1247], ["C", 0.5, 0.3333, 0.1247], ["C", 0.6667, 0.6667, 0.1247], ["C", 0.8333, 0.0, 0.1247], ["C", 0.6667, 0.1667, 0.1247], ["C", 0.8333, 0.5, 0.1247], ["C", 0.0, 0.8333, 0.1247], ["C", 0.0, 0.3333, 0.1247], ["Si", 0.1667, 0.6667, 0.1663], ["Si", 0.3333, 0.0, 0.1663], ["Si", 0.1667, 0.1667, 0.1663], ["Si", 0.3333, 0.5, 0.1663], ["Si", 0.5, 0.8333, 0.1663], ["Si", 0.5, 0.3333, 0.1663], ["Si", 0.6667, 0.6667, 0.1663], ["Si", 0.8333, 0.0, 0.1663], ["Si", 0.6667, 0.1667, 0.1663], ["Si", 0.8333, 0.5, 0.1663], ["Si", 0.0, 0.8333, 0.1663], ["Si", 0.0, 0.3333, 0.1663], ["C", 1.0, 0.5, 0.18], ["C", 0.1667, 0.8333, 0.18], ["C", 0.0, 0.0, 0.18], ["C", 0.1667, 0.3333, 0.18], ["C", 0.3333, 0.6667, 0.18], ["C", 0.3333, 0.1667, 0.18], ["C", 0.5, 0.5, 0.18], ["C", 0.6667, 0.8333, 0.18], ["C", 0.5, 1.0, 0.18], ["C", 0.6667, 0.3333, 0.18], ["C", 0.8333, 0.6667, 0.18], ["C", 0.8333, 0.1667, 0.18], ["Si", 1.0, 0.5, 0.2217], ["Si", 0.1667, 0.8333, 0.2217], ["Si", 0.0, 0.0, 0.2217], ["Si", 0.1667, 0.3333, 0.2217], ["Si", 0.3333, 0.6667, 0.2217], ["Si", 0.3333, 0.1667, 0.2217], ["Si", 0.5, 0.5, 0.2217], ["Si", 0.6667, 0.8333, 0.2217], ["Si", 0.5, 1.0, 0.2217], ["Si", 0.6667, 0.3333, 0.2217], ["Si", 0.8333, 0.6667, 0.2217], ["Si", 0.8333, 0.1667, 0.2217], ["C", 0.1667, 0.6667, 0.2356], ["C", 0.3333, 0.0, 0.2356], ["C", 0.1667, 0.1667, 0.2356], ["C", 0.3333, 0.5, 0.2356], ["C", 0.5, 0.8333, 0.2356], ["C", 0.5, 0.3333, 0.2356], ["C", 0.6667, 0.6667, 0.2356], ["C", 0.8333, 0.0, 0.2356], ["C", 0.6667, 0.1667, 0.2356], ["C", 0.8333, 0.5, 0.2356], ["C", 0.0, 0.8333, 0.2356], ["C", 0.0, 0.3333, 0.2356], ["H", 0.1667, 0.6667, 0.2591], ["H", 0.3333, 0.0, 0.2591], ["H", 0.1667, 0.1667, 0.2591], ["H", 0.3333, 0.5, 0.2591], ["H", 0.5, 0.8333, 0.2591], ["H", 0.5, 0.3333, 0.2591], ["H", 0.6667, 0.6667, 0.2591], ["H", 0.8333, 0.0, 0.2591], ["H", 0.6667, 0.1667, 0.2591], ["H", 0.8333, 0.5, 0.2591], ["H", 0.0, 0.8333, 0.2591], ["H", 0.0, 0.3333, 0.2591], ["O", 0.661, 0.8403, 0.7048], ["Dy", 0.1745, 0.4287, 0.8635], ["Dy", 0.9673, 0.8544, 0.8652], ["O", 0.671, 0.3496, 0.9636], ["O", 0.8179, 0.1349, 0.9088], ["O", 0.6684, 0.8453, 0.6395], ["Dy", 0.0269, 0.6737, 0.8068], ["O", 0.6382, 0.2234, 0.8703], ["O", 0.8558, 0.6741, 0.9629], ["Dy", 0.327, 0.4498, 0.9308], ["O", 0.7766, 0.8132, 0.7546], ["O", 0.1732, 0.8424, 0.6385], ["O", 0.8345, 0.6739, 0.6383], ["O", 0.5474, 0.3482, 0.9082], ["Dy", 0.6371, 0.2171, 0.9252], ["O", 0.1508, 0.326, 0.963], ["O", 0.473, 0.0012, 0.7052], ["Dy", 0.0055, 0.689, 0.668], ["Dy", 0.4538, 0.423, 0.8025], ["O", 0.4907, 0.0031, 0.6398], ["Dy", 0.2246, 0.5282, 0.674], ["O", 0.3535, 0.0478, 0.7611], ["Dy", 0.7497, 0.0951, 0.8638], ["O", 0.9632, 0.2623, 0.8461], ["O", 0.4533, 0.5574, 0.6937], ["O", 0.0138, 0.9675, 0.9069], ["O", 0.0499, 0.7063, 0.7562], ["O", 0.8507, 0.4393, 0.9141], ["Dy", 0.5205, 0.231, 0.7353], ["Dy", 0.2039, 0.2338, 0.7369], ["O", 0.1596, 0.1639, 0.7829], ["O", 0.0395, 0.5233, 0.6968], ["O", 0.0046, 0.9991, 0.6395], ["O", 0.2841, 0.3368, 0.8867], ["O", 0.4254, 0.2243, 0.8189], ["O", 0.1574, 0.8247, 0.9646], ["O", 0.5422, 0.6679, 0.7953], ["O", 0.2365, 0.006, 0.8581], ["O", 0.5181, 0.5125, 0.6379], ["O", 0.2515, 0.8337, 0.9105], ["Dy", 0.538, 0.6555, 0.7389], ["Dy", 0.3205, 0.6448, 0.8007], ["O", 0.3343, 0.1746, 0.9627], ["Dy", 0.4176, 0.248, 0.8667], ["O", 0.7533, 0.3449, 0.7243], ["Dy", 0.0593, 0.6466, 0.9307], ["Dy", 0.9994, 0.142, 0.6709], ["O", 0.983, 0.6477, 0.8549], ["O", 0.0171, 0.0025, 0.9652], ["Dy", 0.7669, 0.474, 0.8713], ["Dy", 0.7742, 0.854, 0.8019], ["O", 0.003, 0.4959, 0.9661], ["Dy", 0.8211, 0.338, 0.6746], ["Dy", 0.4609, 0.8196, 0.9314], ["O", 0.6729, 0.3358, 0.6418], ["Dy", 0.1912, 0.0003, 0.9354], ["O", 0.2559, 0.814, 0.8121], ["Dy", 0.2404, 0.0329, 0.8045], ["Dy", 0.3264, 0.0109, 0.6707], ["O", 0.3568, 0.6904, 0.7507], ["Dy", 0.9557, 0.8152, 0.7304], ["Dy", 0.5725, 0.6827, 0.8681], ["Dy", 0.6711, 0.6845, 0.6694], ["O", 0.3368, 0.6741, 0.6397], ["O", 0.83, 0.6664, 0.6976], ["O", 0.5089, 0.0124, 0.9598], ["O", 0.1538, 0.5003, 0.9097], ["O", 0.3216, 0.652, 0.9624], ["O", 0.5762, 0.4885, 0.8473], ["O", 0.4625, 0.4027, 0.7529], ["Dy", 0.2948, 0.8516, 0.7377], ["O", 0.0019, 0.5013, 0.6408], ["O", 0.7761, 0.6702, 0.8916], ["Dy", 0.9759, 0.4624, 0.7431], ["O", 0.5324, 0.9117, 0.8851], ["O", 0.494, 0.495, 0.9647], ["O", 0.8125, 0.0609, 0.7879], ["O", 0.8167, 0.1462, 0.6954], ["Dy", 0.3189, 0.8472, 0.8644], ["Dy", 0.6728, 0.5482, 0.9344], ["O", 0.8328, 0.1524, 0.9648], ["O", 0.7679, 0.8847, 0.8515], ["O", 0.3483, 0.6587, 0.8514], ["O", 0.9813, 0.856, 0.813], ["O", 0.1548, 0.8522, 0.7008], ["O", 0.0098, 0.0389, 0.717], ["O", 0.334, 0.1708, 0.6385], ["O", 0.5116, 0.6479, 0.9135], ["O", 0.8358, 0.1719, 0.6407], ["Dy", 0.3731, 0.3474, 0.6687], ["O", 0.1765, 0.3409, 0.6399], ["Dy", 0.9742, 0.3279, 0.9351], ["Dy", 0.8504, 0.9745, 0.9353], ["Dy", 0.0281, 0.2634, 0.7985], ["O", 0.2577, 0.4226, 0.816], ["O", 0.3647, 0.1993, 0.7021], ["O", 0.0166, 0.2795, 0.7484], ["Dy", 0.6224, 0.9712, 0.6737], ["Dy", 0.8264, 0.0454, 0.7382], ["O", 0.1809, 0.3214, 0.6941], ["O", 0.6599, 0.8334, 0.9618], ["O", 0.0558, 0.4929, 0.7916]]}, "structure_after_r2scan": {"lattice_angstrom": [[9.228, 5.328, 0.0], [-9.228, 5.328, 0.0], [0.0, 0.0, 45.433]], "sites_fractional": [["Si", 0.9996, 0.4987, 0.603], ["Si", 0.1667, 0.8335, 0.6025], ["Si", 0.0006, 0.9974, 0.6037], ["Si", 0.1673, 0.332, 0.6023], ["Si", 0.3358, 0.6692, 0.6044], ["Si", 0.3332, 0.1666, 0.6027], ["Si", 0.5022, 0.5023, 0.6025], ["Si", 0.6677, 0.8355, 0.6036], ["Si", 0.4983, 0.0008, 0.6039], ["Si", 0.6661, 0.3337, 0.6054], ["Si", 0.833, 0.6669, 0.6023], ["Si", 0.8332, 0.1669, 0.6041], ["C", 0.1672, 0.666, 0.5899], ["C", 0.3333, 0.0003, 0.5892], ["C", 0.1663, 0.1656, 0.5893], ["C", 0.3338, 0.5011, 0.5897], ["C", 0.5007, 0.8351, 0.5901], ["C", 0.5011, 0.3339, 0.5899], ["C", 0.6675, 0.6691, 0.5891], ["C", 0.8346, 0.0012, 0.5901], ["C", 0.6665, 0.1673, 0.5906], ["C", 0.8327, 0.4988, 0.5899], ["C", 0.0002, 0.8327, 0.589], ["C", 1.0, 0.3326, 0.5897], ["Si", 0.1667, 0.6663, 0.548], ["Si", 0.3334, 0.0, 0.5478], ["Si", 0.1664, 0.1663, 0.5478], ["Si", 0.3333, 0.5003, 0.548], ["Si", 0.5, 0.8336, 0.5482], ["Si", 0.5005, 0.3333, 0.5481], ["Si", 0.6668, 0.6674, 0.5477], ["Si", 0.8334, 0.0002, 0.5482], ["Si", 0.6665, 0.1668, 0.5485], ["Si", 0.8329, 0.4993, 0.5481], ["Si", 1.0, 0.8333, 0.5477], ["Si", 0.9997, 0.3329, 0.5479], ["C", 0.1667, 0.5, 0.534], ["C", 0.3333, 0.8333, 0.534], ["C", 0.1667, 1.0, 0.534], ["C", 0.3333, 0.3333, 0.534], ["C", 0.5, 0.6667, 0.534], ["C", 0.5, 0.1667, 0.534], ["C", 0.6667, 0.5, 0.534], ["C", 0.8333, 0.8333, 0.534], ["C", 0.6667, 1.0, 0.534], ["C", 0.8333, 0.3333, 0.534], ["C", 0.0, 0.6667, 0.534], ["C", 0.0, 0.1667, 0.534], ["Si", 0.1667, 0.5, 0.4923], ["Si", 0.3333, 0.8333, 0.4923], ["Si", 0.1667, 1.0, 0.4923], ["Si", 0.3333, 0.3333, 0.4923], ["Si", 0.5, 0.6667, 0.4923], ["Si", 0.5, 0.1667, 0.4923], ["Si", 0.6667, 0.5, 0.4923], ["Si", 0.8333, 0.8333, 0.4923], ["Si", 0.6667, 1.0, 0.4923], ["Si", 0.8333, 0.3333, 0.4923], ["Si", 0.0, 0.6667, 0.4923], ["Si", 0.0, 0.1667, 0.4923], ["C", 0.1667, 0.6667, 0.4785], ["C", 0.3333, 0.0, 0.4785], ["C", 0.1667, 0.1667, 0.4785], ["C", 0.3333, 0.5, 0.4785], ["C", 0.5, 0.8333, 0.4785], ["C", 0.5, 0.3333, 0.4785], ["C", 0.6667, 0.6667, 0.4785], ["C", 0.8333, 0.0, 0.4785], ["C", 0.6667, 0.1667, 0.4785], ["C", 0.8333, 0.5, 0.4785], ["C", 0.0, 0.8333, 0.4785], ["C", 0.0, 0.3333, 0.4785], ["Si", 0.1667, 0.6667, 0.4369], ["Si", 0.3333, 0.0, 0.4369], ["Si", 0.1667, 0.1667, 0.4369], ["Si", 0.3333, 0.5, 0.4369], ["Si", 0.5, 0.8333, 0.4369], ["Si", 0.5, 0.3333, 0.4369], ["Si", 0.6667, 0.6667, 0.4369], ["Si", 0.8333, 0.0, 0.4369], ["Si", 0.6667, 0.1667, 0.4369], ["Si", 0.8333, 0.5, 0.4369], ["Si", 0.0, 0.8333, 0.4369], ["Si", 0.0, 0.3333, 0.4369], ["C", 1.0, 0.5, 0.4232], ["C", 0.1667, 0.8333, 0.4232], ["C", 0.0, 0.0, 0.4232], ["C", 0.1667, 0.3333, 0.4232], ["C", 0.3333, 0.6667, 0.4232], ["C", 0.3333, 0.1667, 0.4232], ["C", 0.5, 0.5, 0.4232], ["C", 0.6667, 0.8333, 0.4232], ["C", 0.5, 1.0, 0.4232], ["C", 0.6667, 0.3333, 0.4232], ["C", 0.8333, 0.6667, 0.4232], ["C", 0.8333, 0.1667, 0.4232], ["Si", 1.0, 0.5, 0.3815], ["Si", 0.1667, 0.8333, 0.3815], ["Si", 0.0, 0.0, 0.3815], ["Si", 0.1667, 0.3333, 0.3815], ["Si", 0.3333, 0.6667, 0.3815], ["Si", 0.3333, 0.1667, 0.3815], ["Si", 0.5, 0.5, 0.3815], ["Si", 0.6667, 0.8333, 0.3815], ["Si", 0.5, 1.0, 0.3815], ["Si", 0.6667, 0.3333, 0.3815], ["Si", 0.8333, 0.6667, 0.3815], ["Si", 0.8333, 0.1667, 0.3815], ["C", 0.1667, 0.6667, 0.3676], ["C", 0.3333, 0.0, 0.3676], ["C", 0.1667, 0.1667, 0.3676], ["C", 0.3333, 0.5, 0.3676], ["C", 0.5, 0.8333, 0.3676], ["C", 0.5, 0.3333, 0.3676], ["C", 0.6667, 0.6667, 0.3676], ["C", 0.8333, 0.0, 0.3676], ["C", 0.6667, 0.1667, 0.3676], ["C", 0.8333, 0.5, 0.3676], ["C", 0.0, 0.8333, 0.3676], ["C", 0.0, 0.3333, 0.3676], ["H", 0.1667, 0.6667, 0.3441], ["H", 0.3333, 0.0, 0.3441], ["H", 0.1667, 0.1667, 0.3441], ["H", 0.3333, 0.5, 0.3441], ["H", 0.5, 0.8333, 0.3441], ["H", 0.5, 0.3333, 0.3441], ["H", 0.6667, 0.6667, 0.3441], ["H", 0.8333, 0.0, 0.3441], ["H", 0.6667, 0.1667, 0.3441], ["H", 0.8333, 0.5, 0.3441], ["H", 0.0, 0.8333, 0.3441], ["H", 0.0, 0.3333, 0.3441], ["Si", 0.0001, 0.5005, 0.0011], ["Si", 0.1641, 0.8314, 0.0007], ["Si", 0.0049, 0.001, 0.0012], ["Si", 0.1644, 0.3312, 0.9999], ["Si", 0.3283, 0.6618, 0.9995], ["Si", 0.334, 0.1709, 0.9984], ["Si", 0.4958, 0.4976, 0.001], ["Si", 0.6621, 0.8296, 0.9987], ["Si", 0.4992, 1.0, 0.9967], ["Si", 0.667, 0.3364, 0.9998], ["Si", 0.8359, 0.6681, 0.0001], ["Si", 0.8317, 0.1639, 0.0001], ["C", 0.1661, 0.6666, 0.0143], ["C", 0.3339, 0.0015, 0.0118], ["C", 0.1684, 0.1683, 0.0141], ["C", 0.3301, 0.498, 0.0142], ["C", 0.4976, 0.833, 0.0122], ["C", 0.4996, 0.3329, 0.0139], ["C", 0.6661, 0.6661, 0.013], ["C", 0.8322, 0.9966, 0.0129], ["C", 0.6647, 0.1659, 0.0124], ["C", 0.8335, 0.501, 0.0141], ["C", 0.9998, 0.8332, 0.0147], ["C", 0.9981, 0.3317, 0.0137], ["Si", 0.1667, 0.6667, 0.0555], ["Si", 0.334, 0.0006, 0.0545], ["Si", 0.1675, 0.1673, 0.0554], ["Si", 0.3323, 0.4994, 0.0554], ["Si", 0.4995, 0.8336, 0.0546], ["Si", 0.4995, 0.3327, 0.0553], ["Si", 0.6667, 0.6668, 0.0551], ["Si", 0.8328, 0.9989, 0.0551], ["Si", 0.6657, 0.1661, 0.0547], ["Si", 0.8332, 0.5002, 0.0555], ["Si", 0.9997, 0.833, 0.0558], ["Si", 0.9997, 0.333, 0.0554], ["C", 0.1667, 0.5, 0.0692], ["C", 0.3333, 0.8333, 0.0692], ["C", 0.1667, 1.0, 0.0692], ["C", 0.3333, 0.3333, 0.0692], ["C", 0.5, 0.6667, 0.0692], ["C", 0.5, 0.1667, 0.0692], ["C", 0.6667, 0.5, 0.0692], ["C", 0.8333, 0.8333, 0.0692], ["C", 0.6667, 1.0, 0.0692], ["C", 0.8333, 0.3333, 0.0692], ["C", 0.0, 0.6667, 0.0692], ["C", 0.0, 0.1667, 0.0692], ["Si", 0.1667, 0.5, 0.1108], ["Si", 0.3333, 0.8333, 0.1108], ["Si", 0.1667, 1.0, 0.1108], ["Si", 0.3333, 0.3333, 0.1108], ["Si", 0.5, 0.6667, 0.1108], ["Si", 0.5, 0.1667, 0.1108], ["Si", 0.6667, 0.5, 0.1108], ["Si", 0.8333, 0.8333, 0.1108], ["Si", 0.6667, 1.0, 0.1108], ["Si", 0.8333, 0.3333, 0.1108], ["Si", 0.0, 0.6667, 0.1108], ["Si", 0.0, 0.1667, 0.1108], ["C", 0.1667, 0.6667, 0.1247], ["C", 0.3333, 0.0, 0.1247], ["C", 0.1667, 0.1667, 0.1247], ["C", 0.3333, 0.5, 0.1247], ["C", 0.5, 0.8333, 0.1247], ["C", 0.5, 0.3333, 0.1247], ["C", 0.6667, 0.6667, 0.1247], ["C", 0.8333, 0.0, 0.1247], ["C", 0.6667, 0.1667, 0.1247], ["C", 0.8333, 0.5, 0.1247], ["C", 0.0, 0.8333, 0.1247], ["C", 0.0, 0.3333, 0.1247], ["Si", 0.1667, 0.6667, 0.1663], ["Si", 0.3333, 0.0, 0.1663], ["Si", 0.1667, 0.1667, 0.1663], ["Si", 0.3333, 0.5, 0.1663], ["Si", 0.5, 0.8333, 0.1663], ["Si", 0.5, 0.3333, 0.1663], ["Si", 0.6667, 0.6667, 0.1663], ["Si", 0.8333, 0.0, 0.1663], ["Si", 0.6667, 0.1667, 0.1663], ["Si", 0.8333, 0.5, 0.1663], ["Si", 0.0, 0.8333, 0.1663], ["Si", 0.0, 0.3333, 0.1663], ["C", 1.0, 0.5, 0.18], ["C", 0.1667, 0.8333, 0.18], ["C", 0.0, 0.0, 0.18], ["C", 0.1667, 0.3333, 0.18], ["C", 0.3333, 0.6667, 0.18], ["C", 0.3333, 0.1667, 0.18], ["C", 0.5, 0.5, 0.18], ["C", 0.6667, 0.8333, 0.18], ["C", 0.5, 1.0, 0.18], ["C", 0.6667, 0.3333, 0.18], ["C", 0.8333, 0.6667, 0.18], ["C", 0.8333, 0.1667, 0.18], ["Si", 1.0, 0.5, 0.2217], ["Si", 0.1667, 0.8333, 0.2217], ["Si", 0.0, 0.0, 0.2217], ["Si", 0.1667, 0.3333, 0.2217], ["Si", 0.3333, 0.6667, 0.2217], ["Si", 0.3333, 0.1667, 0.2217], ["Si", 0.5, 0.5, 0.2217], ["Si", 0.6667, 0.8333, 0.2217], ["Si", 0.5, 1.0, 0.2217], ["Si", 0.6667, 0.3333, 0.2217], ["Si", 0.8333, 0.6667, 0.2217], ["Si", 0.8333, 0.1667, 0.2217], ["C", 0.1667, 0.6667, 0.2356], ["C", 0.3333, 0.0, 0.2356], ["C", 0.1667, 0.1667, 0.2356], ["C", 0.3333, 0.5, 0.2356], ["C", 0.5, 0.8333, 0.2356], ["C", 0.5, 0.3333, 0.2356], ["C", 0.6667, 0.6667, 0.2356], ["C", 0.8333, 0.0, 0.2356], ["C", 0.6667, 0.1667, 0.2356], ["C", 0.8333, 0.5, 0.2356], ["C", 0.0, 0.8333, 0.2356], ["C", 0.0, 0.3333, 0.2356], ["H", 0.1667, 0.6667, 0.2591], ["H", 0.3333, 0.0, 0.2591], ["H", 0.1667, 0.1667, 0.2591], ["H", 0.3333, 0.5, 0.2591], ["H", 0.5, 0.8333, 0.2591], ["H", 0.5, 0.3333, 0.2591], ["H", 0.6667, 0.6667, 0.2591], ["H", 0.8333, 0.0, 0.2591], ["H", 0.6667, 0.1667, 0.2591], ["H", 0.8333, 0.5, 0.2591], ["H", 0.0, 0.8333, 0.2591], ["H", 0.0, 0.3333, 0.2591], ["O", 0.6403, 0.8188, 0.706], ["Dy", 0.1697, 0.3694, 0.8623], ["Dy", 0.9673, 0.8336, 0.8663], ["O", 0.6693, 0.3486, 0.9639], ["O", 0.8108, 0.1194, 0.909], ["O", 0.6683, 0.8387, 0.64], ["Dy", 0.015, 0.6452, 0.8062], ["O", 0.6382, 0.2021, 0.8715], ["O", 0.8453, 0.6711, 0.9636], ["Dy", 0.3256, 0.3918, 0.929], ["O", 0.774, 0.7913, 0.7549], ["O", 0.1671, 0.8335, 0.6387], ["O", 0.8315, 0.667, 0.6382], ["O", 0.5487, 0.3321, 0.9089], ["Dy", 0.6464, 0.2057, 0.9279], ["O", 0.1566, 0.3258, 0.9636], ["O", 0.4635, 0.9869, 0.7051], ["Dy", 0.9978, 0.6781, 0.6676], ["Dy", 0.4574, 0.4059, 0.8044], ["O", 0.4893, 0.0008, 0.6402], ["Dy", 0.1846, 0.5043, 0.6681], ["O", 0.3449, 0.015, 0.7615], ["Dy", 0.7393, 0.0658, 0.865], ["O", 0.953, 0.216, 0.8452], ["O", 0.4993, 0.5186, 0.6987], ["O", 0.0079, 0.9538, 0.9074], ["O", 0.0462, 0.6822, 0.7558], ["O", 0.8538, 0.4181, 0.9143], ["Dy", 0.5022, 0.2053, 0.7356], ["Dy", 0.1935, 0.22, 0.7365], ["O", 0.123, 0.1088, 0.7797], ["O", 0.0132, 0.4992, 0.6958], ["O", 0.0033, 0.994, 0.6396], ["O", 0.2768, 0.2725, 0.8853], ["O", 0.4146, 0.1979, 0.8182], ["O", 0.1504, 0.8248, 0.9648], ["O", 0.536, 0.649, 0.7983], ["O", 0.2308, 0.9727, 0.8564], ["O", 0.5083, 0.5088, 0.6384], ["O", 0.2126, 0.8038, 0.9095], ["Dy", 0.5394, 0.6327, 0.7397], ["Dy", 0.3016, 0.6068, 0.7995], ["O", 0.3309, 0.1791, 0.9619], ["Dy", 0.4246, 0.2088, 0.8658], ["O", 0.7373, 0.321, 0.7254], ["Dy", 0.0037, 0.6516, 0.9322], ["Dy", 0.9931, 0.1327, 0.6707], ["O", 0.9864, 0.6267, 0.8546], ["O", 0.0212, 0.004, 0.9652], ["Dy", 0.7689, 0.4559, 0.8728], ["Dy", 0.7696, 0.833, 0.8025], ["O", 0.0039, 0.5031, 0.965], ["Dy", 0.8035, 0.3188, 0.6749], ["Dy", 0.4567, 0.7919, 0.9324], ["O", 0.6698, 0.3347, 0.6417], ["Dy", 0.1922, 0.9962, 0.9348], ["O", 0.241, 0.7776, 0.8117], ["Dy", 0.2288, 0.0034, 0.8036], ["Dy", 0.3187, 0.0003, 0.6702], ["O", 0.3504, 0.6604, 0.7505], ["Dy", 0.964, 0.8082, 0.7314], ["Dy", 0.5441, 0.6654, 0.8661], ["Dy", 0.6711, 0.6727, 0.6698], ["O", 0.3364, 0.6701, 0.6406], ["O", 0.8368, 0.6687, 0.6982], ["O", 0.5037, 0.0003, 0.9592], ["O", 0.171, 0.4441, 0.9066], ["O", 0.3187, 0.6506, 0.9638], ["O", 0.5816, 0.4717, 0.8489], ["O", 0.4465, 0.3702, 0.7559], ["Dy", 0.2911, 0.8249, 0.7367], ["O", 0.9998, 0.4937, 0.6401], ["O", 0.8215, 0.653, 0.8988], ["Dy", 0.9612, 0.4377, 0.7423], ["O", 0.5074, 0.8617, 0.8823], ["O", 0.4875, 0.4924, 0.9654], ["O", 0.795, 0.0331, 0.7867], ["O", 0.8034, 0.1252, 0.6952], ["Dy", 0.2774, 0.7902, 0.8648], ["Dy", 0.6588, 0.5336, 0.9352], ["O", 0.8316, 0.1553, 0.9639], ["O", 0.7594, 0.8543, 0.8531], ["O", 0.3222, 0.6087, 0.8501], ["O", 0.9713, 0.8276, 0.8139], ["O", 0.1525, 0.833, 0.7009], ["O", 0.0021, 0.0251, 0.7151], ["O", 0.332, 0.1654, 0.6389], ["O", 0.5087, 0.6135, 0.9121], ["O", 0.8357, 0.1705, 0.6409], ["Dy", 0.3678, 0.3404, 0.6694], ["O", 0.1674, 0.329, 0.6392], ["Dy", 0.9887, 0.3361, 0.9352], ["Dy", 0.8507, 0.971, 0.9365], ["Dy", 0.0115, 0.2297, 0.7971], ["O", 0.2472, 0.3819, 0.8128], ["O", 0.3451, 0.1788, 0.7026], ["O", 0.0035, 0.2562, 0.7477], ["Dy", 0.6105, 0.9528, 0.6736], ["Dy", 0.8137, 0.019, 0.7373], ["O", 0.1782, 0.3242, 0.6942], ["O", 0.6547, 0.8266, 0.9615], ["O", 0.0413, 0.4607, 0.7915]]}, "definitions": "The barrier for holes is the channel's valence edge less the insulator's, and that for electrons is the insulator's conduction edge less the channel's. By our own rule, the glass's valence edge passes over one filled level for every 20 anions, which in oxides usually puts it 0.2 to 0.7 eV under the highest, and with nitrogen can put it further. Its conduction edge passes over up to as many empty levels that are spread over fewer than ten atoms.", "notes_on_the_results": {"caveats": ["Half or more of this design's stacks partly crystallised, so its mean barriers aren't those of a wholly amorphous insulator."]}, "run_times": ["r²SCAN and HSE06 on the channel's crystal in our DFT code (8 atoms): 8 s on 16 vCPUs (Intel Xeon).", "melt, quench and vibrations of the glass with PET-MAD, 6 runs (95 atoms): 777 to 1,627 s each on 4 vCPUs (Intel Xeon).", "r²SCAN relaxation of the glass in our DFT code, 6 runs (95 atoms): 201 to 545 s each on 16 vCPUs (AMD EPYC, Intel Xeon).", "levels of the glass in our DFT code, once with HSE06 and twice with dielectric-dependent PBE0, 6 runs (95 atoms): 200 to 329 s each on 16 vCPUs (AMD EPYC).", "melt and quench of the insulator on the channel with PET-MAD, 10 runs (270 atoms): 883 to 2,209 s each on 16 vCPUs (AMD EPYC, Intel Xeon).", "r²SCAN relaxation of the stack in our DFT code, 10 runs (366 atoms): 248 to 1,068 s each on 16 vCPUs (AMD EPYC, Intel Xeon)."]}